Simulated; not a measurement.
{"formula": "Ge", "space_group": "Fd-3m", "property": "electronic permittivity and Born charges", "method": {"name": "HSE06 perturbation theory, with the ions held, on the structure from r²SCAN", "program": "dft", "known_error": "In our tests of HSE06 on 19 crystals without moments, the electronic permittivity was typically 2% from the measured one, and at worst 35% too low."}, "notes": ["The Born charges are zero by symmetry.", "The indices and the reflectance, at normal incidence, hold well below the gap and above the vibrations, and the polarisability is by Clausius and Mossotti's relation.", "The structure's stability wasn't tested in HSE06."], "caution": "Some of these results are doubtful; see the notes after them.", "values": {"electronic_permittivity": 15.7, "refractive_index": 3.96, "principal_refractive_indices": [3.957, 3.957, 3.957], "birefringence": 0.0, "reflectance_below_the_gap": 0.356, "electronic_polarisability_Å3_per_formula_unit": 4.52, "electronic_permittivity_tensor": [[15.7, 0, 0], [0, 15.7, 0], [0, 0, 15.7]], "born_charges_e": [{"site": "Ge", "mean": 0.0}]}, "measured": ["The measured refractive index is 4.003, for light of 9.72 μm, at 300 K (quoted by Durvasula and Murarka, GACIAC HB-84-01, 1984).", "An index that is measured with visible or near-infrared light lies above its long-wavelength limit, and the more so the nearer the light is to the gap.", "Measured: electronic permittivity 16 (cubic).", "Measured: electronic permittivity 15.8 (table mostly at 300 K).", "Measured: electronic permittivity 16 (square of refractive index).", "Measured: refractive index 4.0032 (infrared material).", "Measured: refractive index 4 (rounded)."], "structure": {"origin_choice": 2, "cell": {"a": 5.673}, "sites": [["Ge", "8a", 0.125, 0.125, 0.125]], "relaxed_in": "r²SCAN", "starting_structure": "a measured one from the Crystallography Open Database"}, "ground_state": {"method": "r²SCAN", "program": "dft", "energy_above_hull_meV_per_atom": 0, "magnetic_order": "none"}, "notes_on_the_results": {"notes": ["Where the gap without exact exchange is narrow or closed, as it is here, HSE06's electronic permittivity can be far off.", "The remaining notes are on the crystal's structure and ground state.", "In r²SCAN, a gap as narrow as this crystal's is often half the real one, or less."]}, "run_times": {"this_property": ["HSE06 single point (2 atoms, 6×6×6 k-mesh): 7 s on 16 vCPUs (AMD EPYC).", "HSE06 DFPT permittivity and Born charges with their ground state (2 atoms, 6×6×6 k-mesh, 8×8×8 k-mesh for the field's response in a reduced basis, 3×3×3 k-mesh for the exact exchange in that response): 68 s on 16 vCPUs (AMD EPYC).", "Together these used 20 vCPU-minutes."]}}